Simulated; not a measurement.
{"formula": "Mg2Al2Te2S3", "space_group": "P-3m1", "property": "phonon spectrum", "method": {"name": "harmonic phonons by finite displacements in r²SCAN+rVV10", "program": "The DFT code for the forces and phonopy 4.13 for the interpolation, with our own scripts for the force constants and sums", "known_error": "In our tests of r²SCAN on insulators without moments, the highest optical frequency at Γ, without any longitudinal shift, was typically 1.3% from the measured one (91 crystals) and the entropy at 298 K 1.2% (62), with nine in ten within about 6 and 4%, but one soft polar mode was 30% too low."}, "notes": ["The force constants are from frozen waves at 8 distinct wavevectors, on a superlattice that is at least 15 Å across.", "The LO–TO splitting is from Born charges and ε∞ found by perturbation theory with r²SCAN.", "The sums over the modes are given whether or not the crystal survives to each temperature, and leave out anharmonicity and thermal expansion.", "An instability between the calculated wavevectors could be missed, as could a weak one to a uniform strain.", "The Debye temperature is that of a Debye spectrum with the same mean frequency, and can lie far from the usual one, which rests on the sound waves.", "The dispersion's lines are in the reciprocal axes of the conventional cell, and run from Γ up to the wave that doubles the primitive cell. A point with * is interpolated, which is least sure for the lowest branches, and can make a real mode imaginary. At ζ = 0 the longitudinal modes have their shift for that direction.", "The values leave out spin–orbit coupling.", "The remaining notes are on the crystal's structure and ground state.", "The gap in r²SCAN+rVV10 is typically 20 to 30% too narrow, by our tests.", "With spin–orbit coupling a gap in r²SCAN+rVV10 is usually too narrow, so it needn't be nearer the real one than the gap without."], "structure": {"cell": {"a": 3.939, "c": 16.065}, "sites": [["Mg", "2d", "1/3", "2/3", 0.0915], ["Al", "2d", "1/3", "2/3", 0.6945], ["Te", "2d", "1/3", "2/3", 0.3868], ["S", "1a", 0, 0, 0], ["S", "2d", "1/3", "2/3", 0.8296]], "relaxed_in": "r²SCAN+rVV10", "starting_structure": "a calculated one, made by putting other elements into a structure from the Materials Project or the Crystallography Open Database and relaxing it with the learned potential PET-OMat"}, "values": {"has_imaginary_modes": false, "highest_frequency_cm-1": 570, "optical_frequencies_at_gamma_cm-1": [32, 32, 54, 54, 68, 93, 93, 132, 132, 147, 221, 221, 226, 228, 228, 270, 278, 278, 278, 278, 300, 330, 544, 570], "frequencies_at_zone_boundary_cm-1": {"A": [15, 15, 27, 27, 29, 54, 54, 60, 93, 93, 132, 132, 148, 221, 221, 227, 228, 228, 271, 278, 278, 278, 278, 330, 342, 570, 570], "L": [66, 70, 76, 83, 101, 103, 112, 113, 150, 152, 154, 181, 205, 226, 229, 230, 232, 236, 253, 268, 274, 275, 306, 338, 347, 506, 509], "M": [68, 69, 76, 82, 102, 103, 112, 113, 150, 153, 154, 180, 205, 227, 229, 230, 232, 236, 253, 267, 274, 275, 306, 340, 345, 506, 509]}, "dispersion_cm-1": {"(ζ, 0, 0)": {"ζ = 0": [0, 0, 0, 32, 32, 54, 54, 68, 93, 93, 132, 143, 147, 221, 226, 228, 228, 243, 270, 278, 278, 278, 300, 330, 342, 544, 570], "ζ = 1/4": [54, 56, 60, 65, 89, 90, 98, 99, 124, 143, 147, 174, 190, 199, 215, 225, 229, 244, 267, 274, 274, 276, 301, 327, 344, 517, 526], "ζ = 1/2": [68, 69, 76, 82, 102, 103, 112, 113, 150, 153, 154, 180, 205, 227, 229, 230, 232, 236, 253, 267, 274, 275, 306, 340, 345, 506, 509]}, "(ζ, ζ, 0)": {"ζ = 0": [0, 0, 0, 32, 32, 54, 54, 68, 93, 93, 132, 143, 147, 221, 226, 228, 228, 243, 270, 278, 278, 278, 300, 330, 342, 544, 570], "ζ = 1/3*": [82, 82, 93, 93, 113, 118, 134, 152, 152, 182, 182, 187, 197, 208, 208, 232, 232, 256, 257, 257, 264, 281, 285, 319, 319, 503, 503], "ζ = 1/2": [68, 69, 76, 82, 102, 103, 112, 113, 150, 153, 154, 180, 205, 227, 229, 230, 232, 236, 253, 267, 274, 275, 306, 340, 345, 506, 509]}, "(0, 0, ζ)": {"ζ = 0": [0, 0, 0, 32, 32, 54, 54, 68, 93, 93, 132, 132, 147, 221, 221, 226, 228, 228, 271, 278, 278, 278, 278, 330, 342, 570, 570], "ζ = 1/4*": [10, 10, 19, 30, 30, 54, 54, 65, 93, 93, 132, 132, 148, 221, 221, 227, 228, 228, 271, 278, 278, 278, 278, 330, 342, 570, 570], "ζ = 1/2": [15, 15, 27, 27, 29, 54, 54, 60, 93, 93, 132, 132, 148, 221, 221, 227, 228, 228, 271, 278, 278, 278, 278, 330, 342, 570, 570]}}, "density_of_states": {"bin_width_cm-1": 40, "percent_of_modes": [1, 12, 16, 10, 9, 16, 17, 5, 7, 0, 0, 0, 6, 2, 0]}, "mean_frequency_cm-1": 211, "mean_frequency_by_element_cm-1": {"Mg": 198, "Al": 310, "Te": 112, "S": 221}, "debye_temperature_of_the_mean_frequency_K": 406, "widest_gap_cm-1": 156, "branch_groups": [{"branches": 25, "range_cm-1": [0, 347], "kinetic_energy_percent": {"S": 33, "Mg": 24, "Te": 24, "Al": 19}}, {"branches": 2, "range_cm-1": [503, 570], "kinetic_energy_percent": {"Al": 59, "S": 40}}], "zero_point_energy_meV_per_atom": 39.3, "vibrational_free_energy_meV_per_atom": {"50 K": 39, "100 K": 36, "200 K": 19, "298 K": -7, "600 K": -129, "1000 K": -350}, "vibrational_entropy_J_per_K_mol_atoms": {"50 K": 3.1, "100 K": 9.6, "200 K": 21.4, "298 K": 30.0, "600 K": 46.5, "1000 K": 59.0}, "isochoric_heat_capacity_J_per_K_mol_atoms": {"50 K": 6.0, "100 K": 13.4, "200 K": 20.2, "298 K": 22.5, "600 K": 24.3, "1000 K": 24.7}, "isochoric_specific_heat_at_298_K_J_per_g_K": 0.445, "mean_on_site_force_constant_N_per_m": {"Mg": 63, "Al": 179, "Te": 133, "S": 115}, "rms_displacement_along_one_axis_at_298_K_Å": {"Mg": 0.119, "Al": 0.104, "Te": 0.101, "S": 0.106}, "rms_displacement_along_one_axis_at_0_K_Å": {"Mg": 0.064, "Al": 0.053, "Te": 0.039, "S": 0.055}, "rms_displacement_by_axis_at_298_K_Å": {"Mg": {"c": 0.119, "perpendicular to c": 0.119}, "Al": {"c": 0.105, "perpendicular to c": 0.103}, "Te": {"c": 0.11, "perpendicular to c": 0.096}, "S": {"c": 0.1, "perpendicular to c": 0.108}}}, "ground_state": {"method": "r²SCAN+rVV10", "program": "dft", "energy_above_hull_meV_per_atom": 34, "magnetic_order": "none"}, "notes_on_the_results": {"notes": ["The optical frequencies at Γ are without the shift of the longitudinal modes, which takes none above the highest.", "The zone's boundary is listed only where a wave doubles the cell. The softest mode there has 52% of its kinetic energy on Te, 24% on S, 13% on Mg and 11% on Al, and moves the atoms mostly perpendicular to c."]}, "run_times": {"this_property": ["r²SCAN+rVV10 single point, 11 runs (9 atoms, 96 k-points): 10 to 22 s each on 4 vCPUs (AMD EPYC), summing to 3.3 min.", "r²SCAN+rVV10 single point, 57 runs: from 9 s (18 atoms, 48 k-points) to 44 s (36 atoms, 24 k-points) on 16 vCPUs, summing to 17 min.", "r²SCAN DFPT permittivity and Born charges with their ground state (9 atoms, 72 k-points, 300-point k-mesh for the density and further k-points of its own for the field's response): 52 s on 4 vCPUs (Intel Xeon 6975P-C).", "phonopy, phonon spectrum and thermal properties from given force constants (9 atoms): 2 s on 4 vCPUs (AMD EPYC).", "phonopy, phonon density of states from given force constants (9 atoms): 2 s on 4 vCPUs (AMD EPYC).", "phonopy, phonon dispersion from given force constants (9 atoms): 2 s on 4 vCPUs (AMD EPYC).", "Together these used 4.7 vCPU-hours."]}}